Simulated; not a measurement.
{"formula": "Ba(PF6)2", "space_group": "P1", "property": "band gap under pressure", "method": {"name": "r²SCAN+rVV10, from cells of slightly less and more volume with the shape and atoms relaxed, at 0 K", "program": "dft", "known_error": "In our tests of r²SCAN on nine mostly stiff crystals without moments, the gap's dE/d ln V was on average 1.0 eV from the measured one and its dE/dP 7 meV per GPa, though a soft crystal's error per GPa can be many times that."}, "notes": ["Its molecules, chains or layers are only weakly bound to one another, so the modulus, and any slope per GPa, is rough.", "The remaining notes are on the crystal's structure and ground state.", "The gap of a halide in r²SCAN+rVV10 is typically 25 to 35% too narrow, by our tests."], "caution": "The crystal's structure or ground state is in some doubt; see the notes after the results.", "structure": {"cell": {"a": 4.882, "b": 5.212, "c": 9.228, "alpha": 76.11, "beta": 74.83, "gamma": 61.99}, "sites": [["Ba", "1a", 0, 0, 0], ["P", "1a", 0.3052, 0.31, 0.2643], ["P", "1a", 0.3079, 0.4551, 0.7344], ["F", "1a", -0.031, 0.5045, 0.206], ["F", "1a", 0.0322, 0.5308, 0.8964], ["F", "1a", 0.0827, 0.7476, 0.6496], ["F", "1a", 0.1663, 0.1443, 0.4027], ["F", "1a", 0.2491, 0.5617, 0.3493], ["F", "1a", 0.1457, 0.2701, 0.7053], ["F", "1a", 0.459, 0.6256, 0.7912], ["F", "1a", 0.3771, 1.0622, 0.1544], ["F", "1a", 0.4601, 0.4747, 0.1029], ["F", "1a", 0.5193, 0.1521, 0.8441], ["F", "1a", 0.5766, 0.3668, 0.5955], ["F", "1a", 0.6604, 0.1162, 0.2947]], "relaxed_in": "r²SCAN+rVV10", "starting_structure": "a guess, made by putting other elements into another crystal's structure, and relaxing or resizing it with learned potentials"}, "values": {"gap_slope_with_pressure_meV_per_GPa": 79.7, "gap_slope_with_log_volume_eV": -1.61, "least_direct_gap_slope_with_log_volume_eV": -1.91, "hydrostatic_bulk_modulus_GPa": 20.2}, "ground_state": {"method": "r²SCAN+rVV10", "program": "dft", "energy_above_hull_meV_per_atom": 0, "band_gap_eV": 8.48, "magnetic_order": "none"}, "notes_on_the_results": {"notes": ["With 2% less and more volume (steps of 0.02 in ln V), and the shape and atoms relaxed, the pressure changes by +0.45 and −0.36 GPa, which is a bulk modulus of 20.2 GPa. Each 1% of volume changes a by 0.30%, b by 0.24% and c by 0.42%, and the angles too.", "The r²SCAN+rVV10 gap changes by +34 meV when squeezed and by −31 meV when stretched, so dE/d ln V is −1.61 eV and dE/dP is 79.7 meV per GPa.", "The least direct gap changes by +41 meV when squeezed and by −36 meV when stretched, so its dE/d ln V is −1.91 eV and its dE/dP is 94.7 meV per GPa.", "The remaining notes are on the crystal's structure and ground state.", "The crystal's relaxation moved far from the starting structure.", "Learned potentials relaxed some other structures of this formula and put them higher, and DFT didn't calculate them, so one may still be lower."]}, "run_times": {"this_property": ["r²SCAN+rVV10 relaxation in a fixed cell, 11 runs (15 atoms, 192 k-points): from 30 s (1 step) to 57 s (5 steps) on 16 vCPUs, summing to 8.1 min.", "r²SCAN+rVV10 single point with band energies, 3 runs (15 atoms, 60 k-points, bands at 88 k-points): 13 to 18 s each on 16 vCPUs (Intel Xeon), summing to 47 s.", "Together these used 2.4 vCPU-hours."]}}